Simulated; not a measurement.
{"formula": "LuFe2O4", "space_group": "R-3m", "property": "relaxed structure and ground state", "method": {"name": "revPBE+D3", "program": "dft", "in_general": "The crystal is relaxed with density functional theory in a plane-wave PAW code, using revPBE+D3, with spin. That is revPBE, a GGA functional, with the D3(BJ) correction for dispersion forces. DFT starts from a learned potential's guess (PET-MAD or PET-OMat) where that lies near the starting structure, and from the starting structure too where the guess goes far. A few collinear magnetic orders are tried wherever a moment survives, and the relaxation keeps the starting symmetry unless such an order lowers it. All this is at 0 K, for perfectly ordered crystals, without zero-point energy, spin–orbit coupling or a Hubbard U.", "caveats": ["The ground state's runs didn't search the filling of the open d or f shell, so a state of lower energy, perhaps with a gap, may have been missed."]}, "caution": "Some of these results are doubtful; see the notes after them.", "values": {"volume_Å3_per_atom": 12.15, "density_g_per_cm3": 6.85, "formation_energy_eV_per_atom": -1.932, "band_gap_eV": 0.0, "magnetic_order": "antiferromagnetic", "net_spin_moment_μB_per_formula_unit": 0.0, "largest_atomic_spin_moment_μB": 3.37}, "structure": {"cell": {"a": 3.419, "c": 25.197}, "sites": [["Lu", "3a", 0, 0, 0], ["Fe", "6c", 0, 0, 0.2128], ["O", "6c", 0, 0, 0.1268], ["O", "6c", 0, 0, 0.2914]], "relaxed_in": "revPBE+D3", "starting_structure": "a calculated one from the Materials Project", "before_relaxation": {"space_group": "R-3m", "cell": {"a": 3.471, "c": 25.368}, "sites": [["Lu", "3a", 0, 0, 0], ["Fe", "6c", 0, 0, 0.2143], ["O", "6c", 0, 0, 0.1284], ["O", "6c", 0, 0, 0.293]]}}, "notes_on_the_results": {"notes": ["Relaxed LuFe₂O₄: space group R-3m, 7 atoms in the primitive cell, 12.15 Å³ per atom, 6.85 g/cm³", "Neighbours: Lu has 6 O at 2.24 Å [LuO₆ octahedron, angles 80 to 100°]. Fe has 5 O (4 at 1.98 and 1 at 2.17 Å) [FeO₅ trigonal bipyramid]. O1 has 4 Fe (3 at 1.98 and 1 at 2.17 Å). O2 has 1 Fe at 1.98 Å and 3 Lu at 2.24 Å. The shortest Fe–Fe distance is 3.05 Å, Lu–Lu 3.42 Å and Lu–Fe 3.62 Å.", "Formation energy: −1.932 eV per atom, from hcp Lu (space group P6_3/mmc), ferromagnetic bcc Fe (space group Im-3m) and O₂ molecules.", "D3's coefficients for Fe aren't steady in this crystal. As its lengths go from 85% to 102%, their change moves D3's energy by 101 meV per atom, by the program s-dftd3. In our tests of HSE06+D3, crystals in which it moved by over 8 meV per atom typically came out 2% larger in volume than in r²SCAN+rVV10, and others 3% smaller. So this cell and its energy may be false.", "Magnetism: undecided, since the states that were compared may fill their orbitals differently. The results here are for the one that ends lowest, which is antiferromagnetic, with no net moment. Spins are opposed in 1/3 of the Fe–Fe pairs at 3.05 Å and in 2/3 at 3.42 Å. The spins form alternating (012) layers, 2.9 Å apart. The moments within atomic spheres, whose radii are about 0.4 of each atom's shortest bond and so grow with it, are Fe ±3.37, O1 ±0.13, O2 ±0.09 μB.", "This is the lowest state found from 11 collinear starts. On the structure relaxed from parallel spins, rougher runs with fewer k-points give the states these energies in meV per Fe, by the share of Fe–Fe pairs that are opposed: 1/3 at 3.06 Å, 2/3 at 4.62 Å and 2/3 at 6.34 Å, −123; 1/3 at 3.06 Å, 2/3 at 4.62 Å and 1/3 at 6.34 Å, −122; this order (1/3 at 3.06 Å, all at 4.62 Å and 1/3 at 6.34 Å), −121; 1/3 at 3.06 Å, all at 4.62 Å and 2/3 at 6.34 Å, −120; parallel, 0; all at 3.06 Å, all at 4.62 Å and all at 6.34 Å, +33. With each relaxed and with the full k-points, this state lies 149 meV per Fe below parallel spins. The order that is lowest in the list ends 5.8 meV per Fe above this one. The list leaves out further states, from −80 up.", "This order drops a symmetry axis through the Fe ions, whose partly filled d level can then take a filling of its orbitals that parallel spins may have missed. So its difference from parallel spins may not be a coupling of the spins and isn't counted as one, and the order is in doubt.", "This order strains the crystal by up to 0.9% and shifts atoms by up to 0.09 Å, which is averaged out in the structure above. Before that averaging, Fe has 5 O at 1.97 to 2.18 Å.", "Band gap (revPBE+D3): none, as the valence and conduction bands overlap, by at least 0.14 eV. The density of states at the Fermi level, averaged over about 0.1 eV, is 0.20 per eV per atom."], "on_the_method": {"caveats": ["This order drops a symmetry axis through the Fe ions, whose partly filled d level can then take a filling of its orbitals that parallel spins may have missed. So its difference from parallel spins may not be a coupling of the spins and isn't counted as one, and the order is in doubt.", "D3's coefficients for Fe aren't steady in this crystal. As its lengths go from 85% to 102%, their change moves D3's energy by 101 meV per atom, by the program s-dftd3. In our tests of HSE06+D3, crystals in which it moved by over 8 meV per atom typically came out 2% larger in volume than in r²SCAN+rVV10, and others 3% smaller. So this cell and its energy may be false.", "D3's coefficients change steeply with this crystal's size, which may have given it a false cell, energy, modulus or magnetic order."]}}, "run_times": {"this_calculation": ["revPBE+D3 single point, 15 runs: from 5 s (7 atoms, 121 k-points, spin-polarised) to 20 s (14 atoms, 196 k-points, spin-polarised, light settings) on 4 vCPUs, summing to 3.0 min.", "revPBE+D3 single point, 4 runs (spin-polarised): from 8 s (28 atoms, 108 k-points, light settings) to 50 s (28 atoms, 392 k-points) on 16 vCPUs, summing to 79 s.", "revPBE+D3 relaxation, 3 runs (spin-polarised): from 6 s (7 atoms, 578 k-points, 6 steps) to 96 s (28 atoms, 60 k-points, 6 steps) on 16 vCPUs (AMD EPYC), summing to 1.9 min.", "revPBE+D3 single point with band energies, 2 runs (14 atoms, 784 k-points, spin-polarised): 14 s (bands at 35 k-points) and 25 s (bands at 362 k-points) on 16 vCPUs (AMD EPYC).", "s-dftd3, D3 dispersion energies at several volumes (7 atoms): 1 s on 4 vCPUs (Intel Xeon).", "Together these used 74 vCPU-minutes."]}}